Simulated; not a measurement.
{"formula": "C12H18Br2", "space_group": "P2_1/c", "property": "spin–orbit splittings at the band edges", "method": {"name": "r²SCAN with spin–orbit coupling", "program": "dft", "known_error": "In our tests on 11 semiconductors with no atom heavier than tellurium, r²SCAN's split-off energies were typically 5% under the measured ones (in Carrier and Wei, arXiv:cond-mat/0403409), while its gaps are usually too narrow, and its spin splittings have had only one test against measurement (Sakano et al., arXiv:1205.3005)."}, "notes": ["The bands, and so the gap, were made self-consistent with spin–orbit coupling, with no atom moved.", "The crystal has an inversion, which with time reversal keeps every level twofold, so no band's spins are split.", "Coordinates of k are in the reciprocal axes of the conventional cell.", "The remaining notes are on the crystal's structure and ground state.", "In a crystal of molecules, the gap in r²SCAN+rVV10 was typically 35 to 45% narrower than by G₀W₀ in our tests."], "values": {"r²SCAN_gap_without_the_coupling_eV": 4.7, "r²SCAN_gap_with_the_coupling_eV": 4.69, "valence_top_at": "near k = (0, 0, 0.42)", "conduction_bottom_at": "near k = (0.04, 0, −0.48)", "valence_spin_splitting_meV": 0, "valence_spin_splitting_coefficient_α_eV_Å": 0, "conduction_spin_splitting_meV": 0, "conduction_spin_splitting_coefficient_α_eV_Å": 0}, "structure": {"cell": {"a": 6.194, "b": 13.295, "c": 7.626, "beta": 113.37}, "sites": [["C", "4e", 0.0576, 0.1113, 0.0326], ["C", "4e", 0.1132, 0.5626, 0.3942], ["C", "4e", 0.1217, 0.601, 0.2103], ["C", "4e", 0.1706, 0.0486, 0.9257], ["C", "4e", 0.201, 0.6332, 0.5613], ["C", "4e", 0.2147, 0.1962, 0.1435], ["H", "4e", -0.0318, 0.5743, 0.0877], ["H", "4e", 0.1241, 0.6829, 0.2048], ["H", "4e", 0.1206, 0.252, 0.1912], ["H", "4e", 0.1273, 0.0829, 0.7852], ["H", "4e", 0.2656, 0.7065, 0.5425], ["H", "4e", 0.2788, 0.573, 0.1945], ["H", "4e", 0.2898, 0.2352, 0.0547], ["H", "4e", 0.3616, 0.0561, 1.0013], ["H", "4e", 0.3605, 0.1671, 0.2693], ["Br", "4e", 0.3832, 0.5868, 0.8187]], "relaxed_in": "r²SCAN+rVV10", "starting_structure": "a measured one from the Crystallography Open Database"}, "ground_state": {"method": "r²SCAN+rVV10", "program": "dft", "energy_above_hull_meV_per_atom": 120, "magnetic_order": "none"}, "notes_on_the_results": {"notes": ["Without the coupling, neither edge is a threefold level that lies clear of the other bands, so no split-off energy is given.", "The remaining notes are on the crystal's structure and ground state.", "Its volume ends 7% smaller than in the measured structure from which it began. The calculation leaves out thermal and zero-point expansion."]}, "run_times": {"this_property": ["r²SCAN single point, 2 runs (64 atoms): 6 s (18 k-points) and 11 s (90 k-points) on 16 vCPUs (AMD EPYC).", "r²SCAN single point with band energies, 3 runs (64 atoms, 18 k-points): from 10 s (bands at 22 k-points) to 20 s (bands at 55 k-points) on 16 vCPUs (AMD EPYC), summing to 47 s.", "r²SCAN+SOC single point with band energies (64 atoms, 18 k-points, with a search for the band edges over many further k-points): 54 s on 16 vCPUs (Intel Xeon).", "Together these used 31 vCPU-minutes."]}}